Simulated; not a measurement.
{"property": "capture of carriers at a defect's level", "host": "wurtzite AlN", "formula": "AlN", "space_group": "P6_3mc", "defect": "Ca on a site of Al next to Ge on a site of Al", "symbol": "Ca_Al–Ge_Al", "level": "(0/-1)", "series": ["Capture at the levels of Ca_Al–Ge_Al in wurtzite AlN", "Capture at the (0/-1) level of Ca_Al in wurtzite AlN, alone and with a neighbouring defect", "Capture at the (0/-1) level of Ge_Al in wurtzite AlN, alone and with a neighbouring defect"], "method": "Every value is calculated by DFT, and not measured, in our plane-wave PAW DFT code. Each is under its method's name: the screened hybrid HSE06; DD-r²SCAN, which is r²SCAN with a share of 1/ε∞ = 0.236 of unscreened exact exchange; the middle-range hybrid HISS; or plain r²SCAN, whose gap is too narrow. The cell has 160 sites, on r²SCAN's lattice, with one mean-value k-point and smooth cutoffs centred on 480 eV (HSE06 and HISS) and 510 eV (DD-r²SCAN and r²SCAN). Each charge's start came from a search of many sites, shapes and spins in r²SCAN and HSE06, on an earlier build. HSE06 relaxed those starts. To find two states that a downhill path joins, one charge's structure is then given the other charge and relaxed. Each method relaxed both states at those spins, and followed each along the line through the minima, with closed shells kept unpolarised. Lower electronic states were searched for at both minima's structures, and not at the other points. The points take a looser SCF tolerance than the default, which moved a test's energy by under 0.2 meV. Where the carrier leaves its orbital on the defect, the difference of the two curves is extended as a straight line. Levels have Kumagai and Oba's correction (Phys. Rev. B 89, 195205), and count from that method's own band edges. The ions beyond the cell are added, as a second vibration that a point charge displaces, to the relaxation energies, Huang–Rhys factors, light, barriers and cross-sections. Cross-sections follow Alkauskas, Yan and Van de Walle (Phys. Rev. B 90, 075202), on each method's anharmonic curves. All take HSE06's electron–phonon coupling with the bands within 26 meV of the edge, uncorrected for the cell's charge, and a point charge's Sommerfeld factor at HSE06's harmonic mean mass. That analysis is by our own code. There is no spin–orbit coupling, dispersion term, vibrational entropy or narrowing of the gap by vibrations.", "lab_check": {"result": "This kind missed most of the marks that were set before it was compared with measurements. Only its levels passed. The figures are HSE06's, mostly for Si, Ge and GaN, and no gate oxide or silicon nitride was checked.", "levels": "Passed in HSE06 and DD-r²SCAN, and missed in the other two. 55 of 57 were found, and missed by 0.13 eV on average (10% of the gap), and by up to 0.67. DD-r²SCAN's missed by 0.13, HISS's by 0.18 and r²SCAN's by 0.28. Differences within a host missed by 0.14 eV, which is 90% of their mean size, though those over 0.2 eV had the right sign in 93% of pairs. The only three in oxides (Ga₂O₃ and ZnO) were all about 0.4 eV too shallow (34 to 71% of their depth). HSE06's gaps of GaN and AlN are 8% too narrow, and the other hybrids' 5 to 16% too wide. Oxides' gaps may be further off.", "relaxation_energies": "Missed. 20 were too large by 0.17 eV on average (53% of the measured mean), as an offset and not a factor, and the other hybrids' were larger still. In GaN about 0.07 eV of that comes from how the measured ones are defined. Changes within a host were good to 28%, and those over 0.1 eV had the right sign in 96% of pairs. Ten phonon energies were 37% too low, largely as they leave out the ions beyond the cell.", "light": "Missed. All 16 energies were too low, by 0.45 eV on average (17%; DD-r²SCAN's missed by 12% and HISS's by 11%) and by up to 1.3 in ZnO, though changes over 0.2 eV within a host all had the right sign. Ten widths in GaN were within 11% on average, but their order was unreliable.", "cross_sections": "Missed badly. 30 of 44 got a value. The 16 that release under three times their relaxation energy were off by a median factor of 10, and by up to 10⁵. The other 14 were off by a median factor of about 6,000, and by up to 10¹⁰ or more, nearly all too low, as were all 7 at attractive centres.", "barriers": "Missed. The cross-sections' own had a value for only 11, which missed by 0.02 eV on average, or as much as their size. Of the 16 classical barriers on the curves, 8 were under 0.1 eV, and the rest were 0.12 to 2.3 eV. So a high barrier or a small cross-section here doesn't show that the real capture is slow."}, "known_error": "A random sample, of 69 levels of 25 defects, was repeated in HSE06 in a cell about twice as large, at one k-point. In gaps over 2 eV the levels moved by 0.3% of the gap on average, the relaxation energies by 1.5% of their mean and the barriers by 5% of theirs. In narrower gaps those were 1.3%, 7% and 27%, the last mostly in a few cases. Cross-sections typically moved under twofold, but at worst by over 10⁵ (in Ge). By the later, fuller set of those repeats, about one in nine distances between the minima, and one in seven Huang–Rhys factors, moved by 10% or more. Searching 26 crossings in all coordinates changed their barriers by about 20% of their mean, and lowered 5 by over 0.1 eV. In a small cell, VASP's HSE06 repeated 172 sums of the two relaxation energies to 0.3% of their mean in the wider gaps, and to 0.5% in the narrower. In one more it ended in another electronic state, and was 55% higher. A barrier that rests on an extended curve is rough. Searching 61 defects again, with three times the random moves, found a lower state at 7 of their 183 stable charges (4%).", "definitions": "Q is the mass-weighted distance along the straight line from the higher charge's minimum (x = 0) to the lower's (x = 1). A charge's relaxation energy is its energy at the other's structure above its own minimum. Its phonon energy is from the cell's curvature along Q about that minimum, and its Huang–Rhys factor counts the phonons in its relaxation. A barrier on the curves is the least classical energy at which the two states meet, with the carrier at its band's edge. Tunnelling or a crossing off the line can make a real activation energy far lower, and a repulsive centre's field adds to it. Marcus's is (released − λ)²/4λ, for the mean relaxation energy λ, where the two are within twofold. A capture is inverted if it releases more than the final charge's relaxation energy. Light's energies are vertical ones, between the level and that band's edge. They're given where they lie in the gap and both charges keep the carrier on the defect, and don't show that it glows. A width is at half height, for a Gaussian. It takes one vibration along the line for all those in the cell, and so is narrower than they would give wherever soft and stiff ones both take part. A cross-section is for direct capture by many phonons alone, into one final structure, and is the coefficient over √(3kT/m), with the density-of-states mass. It leaves out capture through excited or hydrogen-like states, other vibrations, Auger capture and light, so a real one can be far larger. The carrier is taken to be in its band, though many oxides trap holes by themselves. A host's atom between the sites, with an empty site beside it, has sometimes just swung aside by about 1 Å, with its bonds whole. A small v is a vacancy.", "notes_with_values_in_HSE06_unless_they_name_another_method": ["Some of these results are doubtful; see the notes after them."], "band_gap_eV": {"HSE06": 5.59, "DD-r²SCAN": 6.65, "HISS": 6.62, "r²SCAN": 4.91}, "level_above_valence_band_eV": {"HSE06": 5.51, "DD-r²SCAN": 6.05, "HISS": 6.18, "r²SCAN": 4.84}, "distance_between_the_minima_u½Å": {"HSE06": 2.48, "DD-r²SCAN": 2.51, "HISS": 2.49, "r²SCAN": 2.48}, "longest_move_of_an_atom_Å": {"HSE06": 0.21, "DD-r²SCAN": 0.21, "HISS": 0.21, "r²SCAN": 0.21}, "part_of_each_relaxation_energy_from_ions_beyond_the_cell_eV": 0.2, "states": [{"charge": 0, "net_spin_μB": 0, "structure_in_HSE06": "One Ca lies on a 4-fold site of Al, with 4 N at 2.18 to 2.24 Å. One Ge lies on a 4-fold site of Al, with 4 N at 1.81 to 1.89 Å. Those two atoms are 3.18 Å apart.", "relaxation_energy_eV": {"HSE06": 1.56, "DD-r²SCAN": 1.67, "HISS": 1.72, "r²SCAN": 1.54}, "phonon_energy_meV": {"HSE06": 44, "DD-r²SCAN": 46, "HISS": 47, "r²SCAN": 44}, "Huang_Rhys_factor": {"HSE06": 32.0, "DD-r²SCAN": 34.0, "HISS": 34.0, "r²SCAN": 32.0}}, {"charge": -1, "net_spin_μB": 1, "structure_in_HSE06": "One Ca lies on a 4-fold site of Al, with 5 N at 2.19 to 2.96 Å. One Ge lies on a 4-fold site of Al, with 4 N at 1.88 to 2.00 Å. Those two atoms are 3.28 Å apart.", "relaxation_is_a_rough_one_from_an_extended_curve_in": "HSE06, DD-r²SCAN, HISS and r²SCAN", "relaxation_energy_eV": {"HSE06": 1.33, "DD-r²SCAN": 1.34, "HISS": 1.36, "r²SCAN": 1.31}, "phonon_energy_meV": {"HSE06": 41, "DD-r²SCAN": 44, "HISS": 44, "r²SCAN": 41}, "Huang_Rhys_factor": {"HSE06": 29.0, "DD-r²SCAN": 28.0, "HISS": 28.0, "r²SCAN": 29.0}}], "electron_capture": {"reaction": "Ca_Al–Ge_Al(0) + e⁻ → Ca_Al–Ge_Al(-1)", "centre": "neutral", "energy_released_eV": {"HSE06": 0.08, "DD-r²SCAN": 0.6, "HISS": 0.43, "r²SCAN": 0.06}, "barrier_rests_on_an_extended_curve_in": "HSE06 and r²SCAN", "Marcus's_barrier_eV": {"HSE06": 0.32, "DD-r²SCAN": 0.14, "HISS": 0.2, "r²SCAN": 0.33}, "absorbed_light_that_frees_the_carrier_eV": {"HSE06": 1.64, "DD-r²SCAN": 2.27, "HISS": 2.15, "r²SCAN": 1.61}, "direct_multiphonon_cross_section_at_300_K_cm²": {"HSE06": 1.5e-18, "DD-r²SCAN": 2.3e-15, "HISS": 1.4e-16, "r²SCAN": 1.1e-18}, "its_range_among_the_hybrids_in_decades": 3.2, "in_HSE06": {"coupling_eV_per_u½Å": 0.21, "coupling_taken_at": "Ca_Al–Ge_Al(-1)", "Sommerfeld_factor_at_300_K": 1.0, "coefficient_at_300_K_cm³_per_s": 3.1e-11, "cross_section_cm²": {"150 K": 2.3e-21, "450 K": 2.7e-17}, "its_activation_energy_near_300_K_eV": 0.21}}, "hole_capture": {"reaction": "Ca_Al–Ge_Al(-1) + h⁺ → Ca_Al–Ge_Al(0)", "centre": "attractive", "energy_released_eV": {"HSE06": 5.51, "DD-r²SCAN": 6.05, "HISS": 6.18, "r²SCAN": 4.84}, "barrier_on_the_curves_eV": {"HSE06": "over 2.5", "DD-r²SCAN": "over 2.5", "HISS": "over 2.5", "r²SCAN": "over 2.5"}, "Marcus's_barrier_eV": {"HSE06": "over 2.5", "DD-r²SCAN": "over 2.5", "HISS": "over 2.5", "r²SCAN": 2.04}, "emitted_light_eV": {"HSE06": 3.95, "DD-r²SCAN": 4.38, "HISS": 4.47, "r²SCAN": 3.3}, "its_width_at_0_K_eV": {"HSE06": 0.66, "DD-r²SCAN": 0.68, "HISS": 0.69, "r²SCAN": 0.65}, "doubts_on_the_cross_section": "In HSE06 the capture releases over three times its relaxation energy, where one vibration gives far too little, and other routes usually take over. An attractive centre often captures much faster through its hydrogen-like states.", "direct_multiphonon_cross_section_at_300_K_cm²": {"HSE06": "under 1e-24", "DD-r²SCAN": "under 1e-24", "HISS": "under 1e-24", "r²SCAN": "under 1e-24"}, "in_HSE06": {"coupling_eV_per_u½Å": 0.016, "coupling_taken_at": "Ca_Al–Ge_Al(-1)", "Sommerfeld_factor_at_300_K": 16.0}}, "agreement_between_methods": {"the_level_lies": {"in the gap's upper half": "HSE06, DD-r²SCAN, HISS and r²SCAN"}, "the_lower_barrier_on_the_curves_is": {"the electron's": "HSE06, DD-r²SCAN, HISS and r²SCAN"}, "the_electron's_capture_is": {"not inverted": "HSE06, DD-r²SCAN, HISS and r²SCAN"}, "the_hole's_capture_is": {"inverted": "HSE06, DD-r²SCAN, HISS and r²SCAN"}, "range_of_λ_among_the_hybrids_as_percent_of_its_mean": 6}, "atoms_in_HSE06": {"orbital_that_takes_the_carrier": "By Löwdin's projections at x = 0.5 and one k-point, which can make like atoms differ, it has 27% on Ge1 (mostly s), 12% on N2 (mostly p), 11% on N3 (mostly p) and 10% on N4 (mostly p), and 8% on the half of the atoms that is furthest from the defect.", "bonds_and_near_distances_that_change_most_Å_from_0_to_-1": ["N3–Ge1 1.883 → 1.999", "N4–Ge1 1.888 → 2.003", "N2–Ge1 1.861 → 1.970", "N3–Al2 1.950 → 1.876", "N1–Ge1 1.806 → 1.880", "Al1–N2 1.927 → 1.855"], "columns": "atom | place at x = 0, in Å from the defect's middle | move to x = 1, in Å | moments at x = 0 and 1, in μB | Bader charges likewise", "nearest_atoms": ["Ca1 | -1.59 0.01 -0.02 | 0.08 0.01 0.00 | 0.00 0.00 | 1.44 1.44", "Ge1 | 1.59 -0.01 0.02 | 0.18 0.08 0.05 | 0.00 0.26 | 2.12 1.57", "N1 | 0.26 -1.02 -0.66 | 0.11 0.04 0.04 | 0.00 -0.01 | -2.11 -2.14", "N2 | 3.13 -0.87 -0.56 | 0.10 -0.15 -0.11 | 0.00 0.14 | -2.22 -2.25", "N3 | 1.54 1.78 -0.56 | -0.08 0.13 -0.09 | 0.00 0.13 | -2.21 -2.25", "N4 | 1.55 0.01 1.91 | -0.05 -0.02 0.14 | 0.00 0.11 | -2.22 -2.26", "N5 | -3.38 -1.04 -0.67 | 0.04 0.03 0.02 | 0.00 0.00 | -2.39 -2.40", "N6 | -1.56 2.10 -0.66 | -0.02 0.01 0.00 | 0.00 0.00 | -2.39 -2.40", "N7 | -1.56 0.01 2.21 | -0.02 0.00 0.01 | 0.00 0.00 | -2.40 -2.41", "Al1 | 3.11 -2.71 0.03 | 0.02 -0.04 -0.02 | 0.00 0.01 | 2.48 2.48", "Al2 | -0.03 2.77 0.03 | -0.02 0.03 -0.01 | 0.00 0.01 | 2.48 2.48"]}, "curves_in_HSE06": {"columns": "x | Q in u½Å | the cell's energy in eV above its own minimum, of Ca_Al–Ge_Al(0) | of Ca_Al–Ge_Al(-1). Brackets mark a point that the curve leaves out, as one charge's electrons are changing their state there or before it, and a dash one that wasn't obtained.", "points": ["-1.32 | -3.27 | 2.598 | (3.376)", "-0.97 | -2.40 | 1.400 | (2.191)", "-0.64 | -1.58 | 0.603 | (1.398)", "-0.31 | -0.78 | 0.144 | (0.929)", "0.00 | 0.00 | 0.000 | (0.712)", "0.25 | 0.62 | 0.090 | (0.540)", "0.50 | 1.24 | 0.353 | 0.281", "0.75 | 1.86 | 0.781 | 0.076", "1.00 | 2.48 | 1.360 | 0.000", "1.34 | 3.33 | 2.377 | 0.153", "1.68 | 4.16 | 3.585 | 0.599", "2.04 | 5.06 | 5.076 | 1.389", "2.44 | 6.04 | 6.881 | 2.580"]}, "host_crystal": {"primitive_cell_Å": ["3.1071 0.0000 0.0000", "-1.5536 2.6908 0.0000", "0.0000 0.0000 4.9789"], "supercell_matrix": [[-4, 0, 0], [1, -2, 2], [2, 5, 0]], "nearest_image_Å": 12.4, "means_over_directions_in_r²SCAN": {"optical_permittivity": 4.24, "static_permittivity": 8.23, "mean_longitudinal_optical_phonon_meV": 113}, "masses_of_one_band_and_valley_in_HSE06": {"electron": {"density_of_states": 0.3, "harmonic_mean": 0.3}, "hole": {"density_of_states": 1.6, "harmonic_mean": 0.64}}}, "notes_on_the_results": {"notes_with_values_in_HSE06_unless_they_name_another_method": ["Ca_Al–Ge_Al(-1) is never the lowest charge (a negative U), by at least 0.39 eV: 0 and -2 are equal at 5.12 eV from the valence band's edge."]}, "run_times": ["HSE06 relaxation and search for lower electronic states in our DFT code, 3 runs (160 atoms): 18 s each on one H100.", "HSE06 in our DFT code: both charges' relaxations, the points of both curves, and the searches for lower electronic states (160 atoms): 116 s on one H100.", "HSE06 relaxation of the perfect supercell, and band edges in the primitive cell, in our DFT code (160 atoms): 16 s on one H200.", "HSE06 electron–phonon couplings with the band edges in our DFT code (160 atoms): 55 s on one H100.", "DD-r²SCAN in our DFT code: both charges' relaxations, the points of both curves, and the searches for lower electronic states (160 atoms): 154 s on one H100.", "DD-r²SCAN relaxation of the perfect supercell, and band edges in the primitive cell, in our DFT code (160 atoms): 17 s on one H200.", "HISS in our DFT code: both charges' relaxations, the points of both curves, and the searches for lower electronic states (160 atoms): 152 s on one H100.", "HISS relaxation of the perfect supercell, and band edges in the primitive cell, in our DFT code (160 atoms): 34 s on one H200.", "r²SCAN in our DFT code: both charges' relaxations, the points of both curves, and the searches for lower electronic states (160 atoms): 586 s on 32 vCPUs (AMD EPYC 9755).", "r²SCAN relaxation of the perfect supercell, and band edges in the primitive cell, in our DFT code (160 atoms): 12 s on one H200."]}